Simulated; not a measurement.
{"formula": "MgHgSe2", "space_group": "P-4m2", "property": "point defect", "of": {"defect": "Se vacancy"}, "method": {"name": "HSE06 supercell at one k-point, with the atoms held where r²SCAN+rVV10 left them after a search in PBEsol, and corrected for its size", "program": "VASP 6.6.1, with our DFT code for the band gap and the permittivities, and pydefect 0.10.1 for the correction", "known_error": "Seven anion vacancies' levels were 0.5 eV from measured ones on average."}, "notes": ["Charges from +2 to −2 were calculated, in a supercell of 48 atoms whose images lie 11.3 Å apart. There, at one mean-value k-point, away from Γ, VASP relaxed 15 defect structures with PBEsol, and then, with r²SCAN+rVV10, the best at each charge that the defect held. A relaxation stops, often at its first step in the second functional, once it is predicted to gain under 4 meV more in the first or 8 meV in the second, and that gain is counted. One that runs out of steps may have up to 50 meV left. The size correction (after Kumagai and Oba) uses a static permittivity of 10.6 to 14.7 by axis.", "The remaining notes are on the crystal's structure and ground state.", "Without spin–orbit coupling, a narrow gap in r²SCAN+rVV10 of a compound of Sb, Te, Hg or Tl can be too wide as well as too narrow."], "caution": "Some of these results are doubtful; see the notes after them.", "structure": {"cell": {"a": 4.298, "c": 5.941}, "sites": [["Mg", "1a", 0, 0, 0], ["Hg", "1c", 0.5, 0.5, 0.5], ["Se", "2g", 0, 0.5, 0.2355]], "relaxed_in": "r²SCAN+rVV10", "starting_structure": "a guess, made by putting other elements into a structure that a learned potential had relaxed, and scaling its cell"}, "values": {"host_band_gap_eV": 1.51, "stable_charges": [2, 0], "transition_levels": [{"charges": "+2/0", "above_valence_band_eV": 1.11, "below_conduction_band_eV": 0.41}]}, "ground_state": {"method": "r²SCAN+rVV10", "program": "our DFT code", "energy_above_hull_meV_per_atom": 37, "magnetic_order": "none"}, "notes_on_the_results": {"notes": ["VASP then ran HSE06 on five of the defect's structures and on the perfect cell, with the atoms held. Those are the states that were stable in r²SCAN or might become so, and the hybrid hasn't tested any other charge. The valence-band top is the perfect cell's highest level, moved by r²SCAN's step from its k-point to the true top, and the gap of 1.5 eV is HSE06's by our DFT code. These values leave out spin–orbit coupling, which narrows the ground state's gap by 0.10 eV.", "As the Fermi level rises through the gap, the defect's charge goes from +2 to 0. (+2/0) lies 1.11 eV above the valence-band top and 0.41 eV below the conduction-band bottom. It takes more than one electron at once (negative U), and there the charge +1 lies 0.36 eV higher by a hydrogen-like estimate. No negative state was found to be stable in the gap (though the crossing (0/−1) lies only 0.48 eV inside the conduction band).", "Counting from the valence-band top, the study from r²SCAN+rVV10's energies, in the same gap, has (+2/0) at 0.83 eV.", "At a charge of +2, its 2 nearest Mg (at first 2.56 Å away) move about 0.6 Å outwards, and its 2 nearest Hg (at first 2.66 Å away) move about 0.65 Å outwards. At a charge of 0, its 2 nearest Mg (at first 2.56 Å away) move about 0.2 Å outwards, and its 2 nearest Hg (at first 2.66 Å away) move about 0.85 Å inwards.", "Another form of this crystal is 2 meV per atom lower, so this one may be unstable to a distortion that this supercell can't hold."]}, "run_times": {"this_property": ["Our DFT code, r²SCAN single point, 2 runs (4 atoms): 6 s (96 k-points) and 11 s (360 k-points) on 4 vCPUs (AMD EPYC).", "Our DFT code, r²SCAN single point with band energies, 2 runs (4 atoms, 96 k-points): 6 s (bands at 3 k-points) and 12 s (bands at 78 k-points) on 4 vCPUs (AMD EPYC).", "Our DFT code, HSE06 single point with band energies (4 atoms, 245 k-points, bands at 3 k-points): 43 s on 16 vCPUs (AMD EPYC).", "Our DFT code, r²SCAN single point with band energies (4 atoms, 245 k-points, bands at 4 k-points): 6 s on 4 vCPUs (AMD EPYC).", "Our DFT code, r²SCAN DFPT Γ-point phonons, permittivity and Born charges with their ground state (4 atoms, 192 k-points, 800-point k-mesh for the density and further k-points of its own for the field's response): 79 s on 4 vCPUs (AMD EPYC).", "Our DFT code, r²SCAN DFPT Γ-point phonons with their ground state (4 atoms, 768 k-points): 23 s on 16 vCPUs (AMD EPYC).", "pydefect, finite-size charge corrections, 22 runs: 2 to 4 s each on 4 vCPUs, summing to 54 s.", "Its runs, timed or not, include those on the perfect crystal, and the semilocal search for the defect's structures."]}}